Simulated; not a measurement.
{"fragment": "Al(MeCp)(CH3)", "formula": "AlC7H10", "abbreviations": {"MeCp": "methylcyclopentadienyl, C6H7"}, "face": "D0₂₃-ZrAl₃(110)", "about": "Part of a network of reactions for the thermal atomic layer deposition of ZrAl3 on itself. The slab was cut from the crystal at rev-vdW-DF2's lattice (a = 4.007, c = 17.296 Å), and is 8.6 Å thick, with its lowest 57% of atoms held and Al outermost. In rev-vdW-DF2 it had the lowest surface energy of 26 endings of 5 low-index faces that aren't polar, each in its smallest cell, at chemical potentials midway between those of the film's equilibria with its two neighbouring solids. In rev-vdW-DF2's tests of this slab with Cl, CO and an adatom, a finer k-mesh than the energies' moved an energy of adsorption by up to 0.03 eV (1.9%), a wider cell (where the site was the same) by 0.01 eV (0.7%), and more held layers by 0.05 eV (3.6%), where the percentages are of those energies' mean size. The film is taken to be this form of the crystal, though it may grow in another, or be amorphous.", "method": "Plane-wave PAW DFT. rev-vdW-DF2 made the structures and vibrations, from starts that learned potentials proposed, and r²SCAN+rVV10, optB88-vdW and RPBE are single points on those structures. optB88-vdW is close kin to rev-vdW-DF2, so their agreement shows little, and RPBE has no dispersion, so it binds large fragments too weakly. A star marks what is adsorbed. Each fragment is alone in its cell on a clean face, where a film that grows is crowded and rough. Energies are electronic, with no zero-point energy unless they say so. The slab is Al66Zr18, with its lowest 48 atoms held, in a cell of 1.47 nm² by 25 Å, with a dipole correction. Its k-mesh is 2×2 shifted for structures and 3×3 shifted for energies, which are extrapolated from a Gaussian smearing of 0.2 eV. Each energy had a search for lower electronic states. rev-vdW-DF2's also tested for a magnet, and the other methods have spin only where it found one. Free molecules and solids were relaxed in rev-vdW-DF2 too, in cells and meshes of their own, and each method has one cutoff for them and the slab. Atoms count as bonded within 1.22 times the sum of their covalent radii plus 0.1 Å, and hollows of different stacking aren't told apart. Wavenumbers are with the slab held still, so by the reduced mass the stretch of a bond to one of its atoms is too low, by up to about half where that atom is much the lighter.", "search": "The learned potential PET-MAD relaxed 112 starts, which were made by docking it at random sites. It then tried 96 changes to the lowest. Another learned potential relaxed 144 more starts. DFT relaxed 5 of the proposed structures.", "known_errors": ["Against 9 binding energies of H, O and small molecules on Ru, Rh and Ir, derived from measurements, the mean absolute error was 0.33 eV (29% of the mean size) in rev-vdW-DF2, 0.49 (43%) in r²SCAN+rVV10, 0.33 (29%) in optB88-vdW and 0.29 (25%) in RPBE. In rev-vdW-DF2, all of them were too strong. RPBE's error is mostly that of NH₃ and two alkanes, which it binds too weakly or not at all. In rev-vdW-DF2, 7 differences between them of over 0.2 eV (0.61 on average) were 25% off, and 100% had the right sign. So rev-vdW-DF2 missed our pass mark (0.2 eV and 25%, with differences under 50% off and 85% right in sign). Trends between faces are barely tested. No measured case had a halogen, a precursor or a large ligand, or was on Mo or a compound.", "In all 26 whole reactions that were checked against tabulated enthalpies (of metal halides, carbonyls and RuO₄), all four methods put the way from the gaseous precursor to the film too far uphill, by a mean 1.6 to 1.9 eV a molecule (47% to 57% of the mean size). Their spread doesn't show this error, and how it's shared among the steps is unknown.", "A random 75 early fragments were searched again, about three times as hard and from another seed. In rev-vdW-DF2 that found a state over 0.1 eV lower (3% of a mean formation energy) in 6 of them, by at most 0.8 eV. The larger ones among them had had about 50 to 65 starts on PET-MAD, where later ones have 112."], "first_starts_that_became_something_else_on_PET-MAD": {"Al(MeCp)* + CH3*": 2}, "formation_energy_eV": {"reaction": "Al(solid) + 7 CH4(g) → Al(MeCp)(CH3)* + 9 H2(g)", "rev-vdW-DF2": 5.67, "r²SCAN+rVV10": 6.5, "optB88-vdW": 5.54, "RPBE": 7.57, "range": "2.03 eV, 32% of their mean size (0.96 eV without RPBE)", "signs": "agree"}, "in_rev-vdW-DF2": {"bonded": "Al to 2 Al and 1 Zr; C to 1 Al", "bonds_to_the_slab_Å": {"Al1–Al(s)": [2.8, 2.83], "Al1–Zr(s)": [2.88], "C17–Al(s)": [2.3]}, "own_bonds_Å": {"Al1–C2": 2.02, "C6–C10": 1.49, "Al1–C11": 2.52, "C10–C11": 1.39, "Al1–C13": 2.23, "C11–C13": 1.45, "C13–C15": 1.41, "C10–C17": 1.44, "C15–C17": 1.42}, "bader_charge_e": -0.46, "bader_charges_e": {"Al1": 1.07, "C2": -0.71, "C6": 0.02, "C10": -0.03, "C11": -0.16, "C13": -0.37, "C15": -0.08, "C17": -0.36}, "work_function_eV": {"clean": 4.21, "with_it": 3.88}, "d_band_centre_of_the_bonded_atoms_when_clean_eV": 1.24, "largest_move_of_a_slab_atom_Å": 0.12, "wavenumbers_cm-1": "48 56 60 88 104 115 124 137 169 182 208 223 273 290 336 555 576 599 620 622 641 724 745 794 830 845 924 963 1000 1013 1029 1057 1176 1203 1214 1335 1347 1365 1385 1390 1401 1423 1435 1495 2902 2904 2959 2971 2980 3011 3066 3090 3113 3120", "poses_and_their_eV_above_it_on_the_structures_mesh": [["Al to 2 Al and 1 Zr; C to 1 Al", 0.0], ["Al to 3 Al and 1 Zr; C to 1 Al", 0.14]], "structure_Å": "Al1 0.00 0.00 1.37; C2 -1.66 -0.23 2.48; H3 -2.42 0.57 2.39; H4 -1.38 -0.28 3.54; H5 -2.17 -1.18 2.23; C6 3.22 -2.61 3.06; H7 4.05 -2.63 3.78; H8 2.45 -3.31 3.40; H9 3.62 -2.98 2.10; C10 2.67 -1.23 2.91; C11 1.41 -0.79 3.30; H12 0.65 -1.40 3.77; C13 1.31 0.64 3.04; H14 0.57 1.32 3.47; C15 2.56 1.05 2.53; H16 2.83 2.08 2.27; C17 3.38 -0.10 2.38; H18 4.47 -0.07 2.24; Zr(s) 0.60 0.31 -1.43; Al(s) 1.10 -2.20 0.03; Al(s) -2.06 0.90 -0.36; Al(s) 3.09 -0.16 0.10"}, "doubts": ["Some of these results are doubtful; see the notes after them."], "notes_on_the_results": {"doubts": ["In DFT 1 of its 5 starts didn't stay whole, and the lowest of those became Al(CH3)* + (MeCp)*, so this minimum may be a high and short-lived one, whose energy is no guide to how strongly the face binds it."]}, "run_times": ["a search for a fragment's poses with the learned potential PET-MAD (102 atoms): 1,211 s on 16 vCPUs (AMD EPYC).", "relaxations with a learned potential, and not DFT (102 atoms): 39 s on one shared H100.", "rev-vdW-DF2 relaxation of a slab, 6 runs (84 to 102 atoms): 34 to 302 s each on 16 vCPUs (AMD EPYC, Intel Xeon).", "rev-vdW-DF2 single point on a slab, with a search for lower electronic states, 3 runs (84 to 102 atoms): 63 to 761 s each on 16 vCPUs (AMD EPYC, Intel Xeon).", "r²SCAN+rVV10 single point on a slab, with a search for lower electronic states, 2 runs (84 to 102 atoms): 99 to 147 s each on 16 vCPUs (AMD EPYC).", "optB88-vdW single point on a slab, with a search for lower electronic states, 2 runs (84 to 102 atoms): 46 to 56 s each on 16 vCPUs (AMD EPYC).", "RPBE single point on a slab, with a search for lower electronic states, 2 runs (84 to 102 atoms): 31 to 36 s each on 16 vCPUs (AMD EPYC).", "rev-vdW-DF2 force constants of an adsorbate by finite differences in the DFT code, 3 runs (102 atoms): 453 to 498 s each on 16 vCPUs (AMD EPYC, Intel Xeon)."]}